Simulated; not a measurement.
{"formula": "C22H30CoN12O8", "space_group": "P-1", "property": "magnetic ground state among collinear orders", "method": {"name": "r²SCAN+rVV10", "program": "dft", "known_error": "On insulators without a U in our tests, it told rightly whether a magnet has a net moment or is an antiferromagnet in 124 of 135, missed measured ordered moments by 0.4 μB on average, and gave an order to 9 of 22 that really have none. Its competing phases and elements may have used any of our builds. Put on one zero, their energies agreed within 0.13 meV per atom in nine of ten, but about one magnetic run in fifty ended in another state."}, "notes": ["The moments are spins alone, and a site's is that within a sphere whose radius is about 0.4 of its atom's shortest bond.", "A label such as N1 counts that element's sites, in the structure's order.", "Without a U, the gap in r²SCAN+rVV10 of a compound with moments on an open d shell can be several times too narrow."], "caution": "Some of these results are doubtful; see the notes after them.", "values": {"magnetic_order": "ferromagnetic", "kind_of_order_is_decided_in_this_method": false, "net_moment_μB_per_formula_unit": 3.0, "magnetisation_T": 0.054, "site_moments_μB": {"Co": 2.61, "N1": 0.03}, "list_of_orders": [{"order": "spins opposed in none of the Co–Co pairs at 8.33 Å, all at 8.75 Å and all at 9.67 Å", "energy_meV_per_magnetic_atom": -0.1}, {"order": "spins opposed in none of the Co–Co pairs at 8.33 Å, all at 8.75 Å and none at 9.67 Å", "energy_meV_per_magnetic_atom": 0.0}, {"order": "spins opposed in all of the Co–Co pairs at 8.33 Å, none at 8.75 Å and all at 9.67 Å", "energy_meV_per_magnetic_atom": 0.0}, {"order": "spins opposed in all of the Co–Co pairs at 8.33 Å, none at 8.75 Å and none at 9.67 Å", "energy_meV_per_magnetic_atom": 0.0}, {"order": "parallel spins", "energy_meV_per_magnetic_atom": 0}]}, "structure": {"cell": {"a": 8.326, "b": 8.747, "c": 9.669, "alpha": 84.87, "beta": 86.27, "gamma": 67.52}, "sites": [["Co", "1a", 0, 0, 0], ["C", "2i", 0.0589, 0.3556, 0.6326], ["C", "2i", 0.1361, 0.6352, 0.9542], ["C", "2i", 0.1929, 0.1969, 0.4295], ["C", "2i", 0.2267, 0.4657, 0.9748], ["C", "2i", 0.2795, 0.6877, 0.1285], ["C", "2i", 0.3346, 0.7335, 0.4903], ["C", "2i", 0.3489, 0.4068, 0.0775], ["C", "2i", 0.3519, 0.127, 0.3513], ["C", "2i", 0.3576, 0.3138, 0.5689], ["C", "2i", 0.376, 0.52, 0.1556], ["C", "2i", 0.5004, 0.8476, 0.6186], ["O", "2i", 0.0294, 0.9933, 0.7798], ["O", "2i", 0.0545, 0.1829, 0.4094], ["O", "2i", 0.2107, 0.0694, 0.0091], ["O", "2i", 0.3548, 0.3947, 0.666], ["N", "2i", 0.1605, 0.7453, 0.0299], ["N", "2i", 0.2081, 0.2875, 0.5368], ["N", "2i", 0.3714, 0.9284, 0.7061], ["N", "2i", 0.3946, 0.0285, 0.2434], ["N", "2i", 0.4406, 1.0026, 0.7889], ["N", "2i", 0.4958, 0.7537, 0.5152], ["H", "2i", 0.0175, 0.0651, 0.2781], ["H", "2i", 0.0546, 0.6466, 0.415], ["H", "2i", 0.0427, 0.4813, 0.6523], ["H", "2i", 0.0396, 0.6861, 0.8751], ["H", "2i", 0.0801, 0.2791, 0.7304], ["H", "2i", 0.1521, 0.9639, 0.7464], ["H", "2i", 0.2041, 0.3822, 0.9098], ["H", "2i", 0.2397, 0.8485, 0.4443], ["H", "2i", 0.2745, 0.0424, 0.0964], ["H", "2i", 0.2992, 0.0552, 0.9323], ["H", "2i", 0.2982, 0.78, 0.1862], ["H", "2i", 0.2811, 0.6992, 0.5884], ["H", "2i", 0.3645, 0.6354, 0.4201], ["H", "2i", 0.4249, 0.2753, 0.0932], ["H", "2i", 0.4746, 0.4818, 0.233]], "relaxed_in": "r²SCAN+rVV10", "starting_structure": "a measured one from the Crystallography Open Database"}, "ground_state": {"method": "r²SCAN+rVV10", "program": "dft", "energy_above_hull_meV_per_atom": 190}, "notes_on_the_results": {"notes": ["By their coarse meshes of k-points, the list's energies can be several meV off.", "Its volume ends 8% smaller than in the measured structure from which it began. The calculation leaves out thermal and zero-point expansion.", "The magnetic order is undecided, since the lowest states are too close to rank with confidence. One of them has opposed spins and no net moment, and the values are for another. The spins lie 8.3 Å or more apart and hardly couple, so they would be paramagnetic at all but the lowest temperatures.", "This is the lowest state found from 13 collinear starts. The list's distances and energies, per Co, are from rougher runs with fewer k-points, on the structure relaxed from parallel spins. With the full k-points, and relaxed only where that promised a gain, the best other state lies within 0.1 meV per Co of it. The list leaves out further states, from 0.0 up.", "Other spin states of Co were relaxed from the one that is given, of a net 3 μB per Co, with any net moment held. They kept its symmetry, so another distortion could lower them. The state of 1 μB lies 120 meV per Co higher."]}}